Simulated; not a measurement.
{"formula": "LaGaO3", "space_group": "Pm-3m", "property": "refractive index and optical absorption", "method": {"name": "r²SCAN by independent particles, moved to HSE06's gap, without excitons, local fields, phonons or spin–orbit coupling", "program": "dft", "known_error": "In our tests on 54 crystals with direct gaps over 1.2 eV, it missed the refractive index measured below the gap by 3% on average, while Abbe numbers were about a quarter too high, and absorption near the edge was often only half the measured."}, "notes": ["r²SCAN misplaces the f levels of La, so the transitions from or to them are unreliable.", "The remaining notes are on the crystal's structure and ground state.", "The gap in r²SCAN is typically 20 to 30% too narrow, by our tests."], "values": {"refractive_index_at_long_wavelengths": 2.1, "electronic_permittivity": 4.41, "refractive_index_at_589_nm": 2.14, "abbe_number": 37, "onset_of_direct_absorption_at_1_per_μm_eV": 5.44, "onset_above_band_gap_eV": 0.71, "onset_of_direct_absorption_at_10_per_μm_eV": 5.48, "direct_absorption_at_589_nm_per_μm": 0, "efficiency_of_an_ideal_solar_cell_0.5_μm_thick_by_direct_absorption_percent": 0.0}, "structure": {"cell": {"a": 3.878}, "sites": [["La", "1a", 0, 0, 0], ["Ga", "1b", 0.5, 0.5, 0.5], ["O", "3c", 0, 0.5, 0.5]], "relaxed_in": "r²SCAN", "starting_structure": "a calculated one from the Materials Project"}, "ground_state": {"method": "r²SCAN", "program": "dft", "energy_above_hull_meV_per_atom": 40, "magnetic_order": "none"}, "notes_on_the_results": {"notes": ["Every transition is moved up by 0.86 eV, which makes the least direct gap 4.99 eV, as in HSE06. The band gap in HSE06 is 4.73 eV, and without phonons nothing is absorbed between the two.", "The transition across r²SCAN's least direct gap, at Γ, is weak: its Kane energy 2|p|²/m is 0.04 eV, as a mean over polarisations. Several states lie at each end, and the Kane energy is summed over those at one end. The first transition at that point whose mean Kane energy is 1 eV or more lies 0.76 eV higher.", "Direct absorption that is under 1 per μm, but can still matter in a thick piece, begins at the least direct gap of 4.99 eV.", "Up to 12 eV, the mean ε₂, smoothed, has 5 peaks, of which the lowest in energy and the most prominent are 4.9 at 6.5 eV, 8.0 at 8.1 eV, 6.9 at 9.2 eV and 3.8 at 11.6 eV.", "The onsets share the error of HSE06's gap. In our tests on crystals other than halides to which it gave 4 to 6 eV, HSE06 missed 14 measured band gaps by 0.4 eV on average, nearly always too narrow, and 28 edges of absorption by as much, either way.", "The remaining notes are on the crystal's structure and ground state.", "The crystal lies 40 meV per atom above another structure of this formula, a measured one (COD 1526869) in space group Pnma."]}, "run_times": {"this_property": ["HSE06 single point with band energies, 2 runs (5 atoms, 5×5×5 k-mesh, bands at 1 k-point): 8 to 10 s each on 16 vCPUs.", "r²SCAN single point with independent-particle optics, 2 runs (5 atoms, 7×7×7 k-mesh): 3 s (1 k-point for the optics, 21 empty bands) and 12 s (27 empty bands) on 4 vCPUs (AMD EPYC).", "Together these used 5.8 vCPU-minutes."]}}